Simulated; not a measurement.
{"fragment": "AlH(Me-amd)", "formula": "AlC4H10N2", "abbreviations": {"Me-amd": "N,N'-dimethylacetamidinate, C4H9N2"}, "face": "IrAl(110)", "about": "Part of a network of reactions for the thermal atomic layer deposition of IrAl on itself. The slab was cut from the crystal at rev-vdW-DF2's lattice (a = 3.006 Å), and is 6.5 Å thick, with its lowest 50% of atoms held and Al and Ir outermost. In rev-vdW-DF2 it had the lowest surface energy, by only 1 to 3%, of 8 endings of 5 low-index faces that aren't polar, each in its smallest cell, at chemical potentials midway between those of the film's equilibria with its two neighbouring solids. In rev-vdW-DF2's tests of this slab with Cl, CO and an adatom, a finer k-mesh than the energies' moved an energy of adsorption by up to 0.04 eV (2.2%), a wider cell (where the site was the same) by 0.02 eV (1.0%), and more held layers by 0.08 eV (4.1%), where the percentages are of those energies' mean size.", "method": "Plane-wave PAW DFT. rev-vdW-DF2 made the structures and vibrations, from starts that learned potentials proposed, and r²SCAN+rVV10, optB88-vdW and RPBE are single points on those structures. optB88-vdW is close kin to rev-vdW-DF2, so their agreement shows little, and RPBE has no dispersion, so it binds large fragments too weakly. A star marks what is adsorbed. Each fragment is alone in its cell on a clean face, where a film that grows is crowded and rough. Energies are electronic, with no zero-point energy unless they say so. The slab is Al32Ir32, with its lowest 32 atoms held, in a cell of 1.02 nm² by 25 Å, with a dipole correction. Its k-mesh is 2×2 shifted for structures and 3×3 for energies, which are extrapolated from a Gaussian smearing of 0.2 eV. Each energy had a search for lower electronic states. rev-vdW-DF2's also tested for a magnet, and the other methods have spin only where it found one. Free molecules and solids were relaxed in rev-vdW-DF2 too, in cells and meshes of their own, and each method has one cutoff for them and the slab. Atoms count as bonded within 1.22 times the sum of their covalent radii plus 0.1 Å, and hollows of different stacking aren't told apart. Wavenumbers are with the slab held still, so by the reduced mass the stretch of a bond to one of its atoms is too low, by up to about half where that atom is much the lighter.", "search": "The learned potential PET-MAD relaxed 112 starts, which were made by docking it at random sites. It then tried 96 changes to the lowest. Another learned potential relaxed 144 more starts. DFT relaxed 7 of the proposed structures. Its state came from none of those searches' starts, but from a second search or a saddle's descent.", "known_errors": ["Against 9 binding energies of H, O and small molecules on Ru, Rh and Ir, derived from measurements, the mean absolute error was 0.33 eV (29% of the mean size) in rev-vdW-DF2, 0.49 (43%) in r²SCAN+rVV10, 0.33 (29%) in optB88-vdW and 0.29 (25%) in RPBE. In rev-vdW-DF2, all of them were too strong. RPBE's error is mostly that of NH₃ and two alkanes, which it binds too weakly or not at all. In rev-vdW-DF2, 7 differences between them of over 0.2 eV (0.61 on average) were 25% off, and 100% had the right sign. So rev-vdW-DF2 missed our pass mark (0.2 eV and 25%, with differences under 50% off and 85% right in sign). Trends between faces are barely tested. No measured case had a halogen, a precursor or a large ligand, or was on Mo or a compound.", "In all 26 whole reactions that were checked against tabulated enthalpies (of metal halides, carbonyls and RuO₄), all four methods put the way from the gaseous precursor to the film too far uphill, by a mean 1.6 to 1.9 eV a molecule (47% to 57% of the mean size). Their spread doesn't show this error, and how it's shared among the steps is unknown.", "A random 75 early fragments were searched again, about three times as hard and from another seed. In rev-vdW-DF2 that found a state over 0.1 eV lower (3% of a mean formation energy) in 6 of them, by at most 0.8 eV. The larger ones among them had had about 50 to 65 starts on PET-MAD, where later ones have 112."], "first_starts_that_became_something_else_on_PET-MAD": {"Al(Me-amd)* + H*": 52}, "formation_energy_eV": {"reaction": "Al(solid) + 4 CH4(g) + 2 NH3(g) → AlH(Me-amd)* + 6 H2(g)", "rev-vdW-DF2": 0.67, "r²SCAN+rVV10": 0.84, "optB88-vdW": 0.5, "RPBE": 2.27, "range": "1.77 eV, 165% of their mean size (0.34 eV without RPBE)", "signs": "agree"}, "in_rev-vdW-DF2": {"bonded": "Al to 2 Al and 2 Ir; H to 1 Ir", "bonds_to_the_slab_Å": {"Al1–Ir(s)": [2.42, 2.57], "Al1–Al(s)": [2.96, 2.97], "H17–Ir(s)": [1.64]}, "own_bonds_Å": {"Al1–N6": 1.93, "C2–N6": 1.45, "Al1–C7": 2.35, "N6–C7": 1.34, "C7–C8": 1.49, "Al1–N12": 1.92, "C7–N12": 1.34, "N12–C13": 1.45}, "bader_charge_e": 1.12, "bader_charges_e": {"Al1": 2.19, "C2": 0.37, "N6": -1.37, "C7": 0.98, "C8": 0.02, "N12": -1.37, "C13": 0.37}, "work_function_eV": {"clean": 5.22, "with_it": 3.51}, "d_band_centre_of_the_bonded_atoms_when_clean_eV": -1.69, "largest_move_of_a_slab_atom_Å": 0.2, "wavenumbers_cm-1": "27 41 45 61 69 82 104 118 137 157 197 205 237 262 278 333 517 559 584 591 650 801 936 1011 1064 1087 1107 1128 1140 1258 1347 1387 1406 1423 1424 1440 1442 1446 1447 1495 1515 1947 2892 2898 2937 2947 2956 3003 3004 3008 3059", "poses_and_their_eV_above_it_on_the_structures_mesh": [["Al to 2 Al and 2 Ir; H to 1 Ir", 0.0], ["Al to 2 Al and 2 Ir; N to 1 Al; N to 1 Ir", 0.87], ["Al to 2 Al and 1 Ir; N to 1 Al (×2); C to 1 Ir", 0.99], ["Al to 1 Al and 1 Ir; N to 1 Ir", 1.0], ["Al to 1 Al and 1 Ir; N to 1 Ir; C to 1 Ir; N to 1 Al", 1.07]], "structure_Å": "Al1 0.00 0.00 1.86; C2 -1.96 1.46 3.94; H3 -2.63 0.88 4.60; H4 -2.57 1.80 3.08; H5 -1.63 2.37 4.48; N6 -0.86 0.68 3.45; C7 0.06 0.05 4.21; C8 0.10 0.06 5.70; H9 -0.72 0.64 6.13; H10 0.05 -0.98 6.08; H11 1.06 0.48 6.04; N12 0.94 -0.59 3.43; C13 2.05 -1.37 3.93; H14 2.59 -1.80 3.07; H15 2.77 -0.75 4.50; H16 1.72 -2.20 4.57; H17 1.17 1.68 1.56; Al(s) -1.71 1.41 -0.11; Al(s) 1.88 -1.13 -0.12; Ir(s) -0.77 -1.07 -0.17; Ir(s) 0.98 1.40 -0.05"}, "notes_on_the_results": {"doubts": ["It is 0.87 eV higher in rev-vdW-DF2 in the lowest pose found with no bond past the usual limit."]}, "run_times": ["a search for a fragment's poses with the learned potential PET-MAD (81 atoms): 1,387 s on 16 vCPUs (Intel Xeon).", "relaxations with a learned potential, and not DFT (81 atoms): 24 s on one shared H100.", "rev-vdW-DF2 relaxation of a slab, 8 runs (64 to 81 atoms): 18 to 238 s each on 16 vCPUs (AMD EPYC, Intel Xeon).", "rev-vdW-DF2 single point on a slab, with a search for lower electronic states, 3 runs (64 to 81 atoms): 13 to 339 s each on 16 vCPUs (AMD EPYC, Intel Xeon).", "r²SCAN+rVV10 single point on a slab, with a search for lower electronic states, 2 runs (64 to 81 atoms): 79 to 197 s each on 16 vCPUs (AMD EPYC, Intel Xeon).", "optB88-vdW single point on a slab, with a search for lower electronic states, 2 runs (64 to 81 atoms): 30 to 85 s each on 16 vCPUs (AMD EPYC, Intel Xeon).", "RPBE single point on a slab, with a search for lower electronic states, 2 runs (64 to 81 atoms): 19 to 32 s each on 16 vCPUs (AMD EPYC).", "rev-vdW-DF2 force constants of an adsorbate by finite differences in the DFT code, 3 runs (81 atoms): 393 to 787 s each on 16 vCPUs (AMD EPYC, Intel Xeon)."]}